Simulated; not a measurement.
{"formula": "ZrCl3", "space_group": "P6_3/mcm", "property": "relaxed structure and ground state", "method": {"name": "RPBE", "program": "dft", "in_general": "The crystal is relaxed with density functional theory in a plane-wave PAW code, using RPBE, a GGA functional, with spin. DFT starts from a learned potential's guess (PET-MAD or PET-OMat) where that lies near the starting structure, and from the starting structure too where the guess goes far. A few collinear magnetic orders are tried wherever a moment survives, and the relaxation keeps the starting symmetry unless such an order lowers it. All this is at 0 K, for perfectly ordered crystals, without zero-point energy, spin–orbit coupling, a Hubbard U or long-range dispersion forces.", "caveats": ["This is the usual hexagonal ZrCl₃. We have no sound measured structure of a monoclinic one."]}, "caution": "Some of these results are doubtful; see the notes after them.", "structure": {"cell": {"a": 7.725, "c": 6.13}, "sites": [["Zr", "2b", 0, 0, 0], ["Cl", "6g", 0.2679, 0, 0.25]], "relaxed_in": "RPBE", "starting_structure": "a calculated one from the Materials Project", "before_relaxation": {"space_group": "P6_3/mcm", "cell": {"a": 6.536, "c": 6.049}, "sites": [["Zr", "2b", 0, 0, 0], ["Cl", "6g", 0.3141, 0, 0.25]]}}, "values": {"volume_Å3_per_atom": 39.6, "density_g_per_cm3": 2.07, "formation_energy_eV_per_atom": -1.769, "band_gap_eV": 0.0, "magnetic_order": "none"}, "notes_on_the_results": {"notes": ["Relaxed ZrCl₃: space group P6_3/mcm, 8 atoms in the primitive cell, 39.60 Å³ per atom, 2.07 g/cm³", "Neighbours: Zr has 6 Cl at 2.58 Å and 2 Zr at 3.07 Å [ZrCl₆ octahedron]. Cl has 2 Zr at 2.58 Å (73° apart).", "The strongest bonds, judged by their lengths, form chains, and the shortest contact between those is Cl–Cl at 4.72 Å.", "Formation energy: −1.769 eV per atom, from hcp Zr (space group P6_3/mmc) and Cl₂ molecules.", "Magnetism: no moments. No lower state came from starting with parallel or opposed spins. Pairing the atoms along its chains wasn't tried, and may give a lower state.", "Band gap (RPBE): none, as the valence and conduction bands overlap, by at least 0.04 eV. The density of states at the Fermi level, averaged over about 0.1 eV, is 0.20 per eV per atom."], "on_the_method": {"caveats": ["Its layers, chains or molecules are all but unbound in this functional, so its volume probably depends on where the relaxation stopped."]}}, "run_times": {"this_calculation": ["RPBE single point, 10 runs: from 11 s (8 atoms, 768 k-points, light settings) to 2.6 min (16 atoms, 400 k-points, spin-polarised, light settings) on 4 vCPUs (Intel Xeon), summing to 10 min.", "RPBE relaxation, 3 runs (8 atoms): from 43 s (1,200 k-points, 2 steps) to 4.9 min (1,728 k-points, 10 steps) on 4 vCPUs (Intel Xeon), summing to 6.4 min.", "RPBE single point with band energies, 3 runs (8 atoms, 1,225 k-points): from 30 s (bands at 12 k-points) to 47 s (bands at 356 k-points) on 4 vCPUs (Intel Xeon), summing to 2.0 min.", "Together these used 75 vCPU-minutes."]}}